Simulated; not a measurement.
{"property": "energy of a planar fault in a random alloy", "host": "Ag", "host_structure": "fcc", "alloy": "Ag(1−x)Au(x) at x = 0.5", "fault": "intrinsic stacking fault on (1 1 1)", "series": ["The intrinsic stacking fault on (1 1 1) in fcc Ag(1−x)Au(x)"], "definition": "The energy is the excess over the same cell before it slips, for each unit of area. It's the mean over six planes, each slipped in turn, with no atoms changing places, and so with no segregation. The alloy is taken as random, in the host's structure, and needn't be stable so.", "method": "r²SCAN, with plane waves and PAW, in a leaning periodic cell of 72 atoms with no vacuum, and one fault in its 14 Å. The cell is a special quasirandom one of our own making, with as many guests in each plane, annealed so that their pairs, and the changes in those on slipping, are near a random alloy's. Its volume and atoms were relaxed. After each slip the atoms and the cell's height relaxed again. The plane waves faded out smoothly about a cutoff of 420 eV, with Gaussian smearing of 0.2 eV, and energies are taken to zero width. It was relaxed on 3×3×2 k-points, and its energy is on 6×6×4. The DFT code's search for lower electronic states ran on each final structure, on the coarser mesh, and included magnetic ones. PBEsol and RPBE repeated every slip as single points on r²SCAN's structures, at 330 and 330 eV. The structures were scaled by 0.988 for PBEsol and 1.026 for RPBE, which brings the pure host to that functional's own volume. There is no spin–orbit coupling, and no vibration or temperature. r²SCAN took 3 such cells, from different seeds, and the energy is their mean. The other methods took the first alone, and add r²SCAN's change from that to the mean. The details below are the first's.", "known_errors": "The changes from the pure host missed their check against six measured alloys, of Cu, Ag, Ni and Ge. All fell, as measured, but five fell too far, and the median error was 91% (19 mJ/m²). In Cu that can take the energy below zero, where the measured ones stay positive. The one semiconductor was GeSi, whose measured change is within its own error. Real alloys needn't be random. Denser k-meshes moved three metallic alloys' energies by about 2 mJ/m² or less, which is up to a third of a small one. Six pure metals in this short cell were within 3 mJ/m² of their own records, which is 16% for Ag. Dilute cells from different seeds can be alike, and then understate the error. ", "fault_energy_mJ_per_m2": {"r2SCAN": 26.7, "PBEsol": 29.2, "RPBE": 21.7}, "agreement": "The methods agree on the sign. They span 7.5, or 29% of their mean size.", "by_cell_r2SCAN_mJ_per_m2": [27.3, 26.9, 25.8], "by_slip_mJ_per_m2": {"r2SCAN": [27.3, 21.0, 14.2, 28.8, 26.5, 46.1], "PBEsol": [30.2, 24.7, 20.0, 31.3, 29.2, 43.9], "RPBE": [22.4, 17.3, 12.4, 23.2, 22.0, 36.7]}, "standard_deviation_of_single_slips_r2SCAN_mJ_per_m2": 10.7, "at_the_fault_r2SCAN": {"on_the_coarser_mesh_mJ_per_m2": 55.1, "expansion_along_the_normal_ang": 0.03, "bonds_across_a_plane": {"Ag–Ag": {"count": 9.0, "mean_ang": 2.918}, "Ag–Au": {"count": 18.0, "mean_ang": 2.918}, "Au–Au": {"count": 9.0, "mean_ang": 2.931}}}, "before_the_slip_r2SCAN": {"a_ang": 4.113, "a_over_the_host's": 1.0019, "bonds_in_the_cell": {"Ag–Ag": {"count": 107.0, "mean_ang": 2.907}, "Ag–Au": {"count": 218.0, "mean_ang": 2.906}, "Au–Au": {"count": 107.0, "mean_ang": 2.915}}, "mean_bader_charges_e": {"Ag": 0.17, "Au": -0.17}, "cell_ang": [[8.725, -5.037, 0.0], [0.0, 10.074, 0.0], [0.0, 0.0, 14.247]], "atoms_ang": ["Ag 1.453 0.835 1.191", "Au 2.917 3.366 1.196", "Au 4.375 0.857 1.182", "Ag 5.821 3.368 1.191", "Au 7.273 0.848 1.184", "Ag 0.002 8.389 1.190", "Au 1.459 5.877 1.191", "Ag 2.920 -1.680 1.186", "Au 4.384 5.882 1.187", "Ag 5.815 -1.682 1.184", "Ag 7.264 -4.208 1.186", "Au -0.013 3.340 1.183", "Au 2.927 1.680 3.551", "Ag 4.370 4.206 3.568", "Ag 5.818 1.681 3.559", "Ag 7.267 4.200 3.573", "Au -0.006 6.720 3.548", "Au 1.452 -0.841 3.546", "Ag 2.914 6.718 3.560", "Au 4.375 -0.852 3.569", "Ag 5.816 -3.362 3.561", "Au 7.267 -0.860 3.572", "Au -0.010 1.656 3.561", "Ag 1.458 4.194 3.568", "Ag -0.003 0.004 5.944", "Au 1.474 2.517 5.936", "Au 2.913 -0.010 5.955", "Ag 4.363 2.513 5.931", "Ag 5.816 -0.012 5.944", "Au 7.238 2.522 5.931", "Au 0.005 5.044 5.924", "Au 1.444 7.573 5.933", "Au 2.935 5.047 5.926", "Ag 4.368 -2.520 5.939", "Ag 5.820 5.039 5.938", "Ag 7.280 -2.522 5.933", "Ag 1.441 0.846 8.313", "Au 2.926 3.345 8.320", "Ag 4.359 0.829 8.309", "Ag 5.823 3.351 8.313", "Au 7.253 0.849 8.311", "Ag -0.011 8.410 8.315", "Au 1.454 5.894 8.312", "Ag 2.900 -1.675 8.312", "Au 4.377 5.877 8.303", "Ag 5.814 -1.684 8.310", "Au 7.277 -4.195 8.303", "Au -0.006 3.373 8.313", "Au 2.902 1.672 10.676", "Au 4.381 4.178 10.700", "Ag 5.825 1.686 10.687", "Ag 7.276 4.208 10.688", "Ag -0.004 6.723 10.674", "Ag 1.451 -0.834 10.683", "Au 2.895 6.712 10.679", "Au 4.353 -0.835 10.683", "Au 5.811 -3.358 10.691", "Au 7.261 -0.824 10.698", "Ag -0.012 1.682 10.681", "Ag 1.446 4.193 10.690", "Au -0.006 -0.019 13.072", "Au 1.432 2.508 13.056", "Au 2.906 -0.001 13.074", "Ag 4.360 2.529 13.054", "Au 5.822 0.015 13.072", "Ag 7.274 2.527 13.058", "Ag -0.008 5.034 13.056", "Au 1.447 7.551 13.048", "Au 2.900 5.036 13.060", "Ag 4.365 -2.520 13.061", "Ag 5.826 5.037 13.059", "Ag 7.265 -2.528 13.052"]}, "run_times": ["r²SCAN relaxation of the perfect crystal, in the DFT code (1 atoms): 11 s on 8 vCPUs (AMD EPYC).", "r²SCAN relaxation and single point of the perfect alloy, in the DFT code, 3 runs (72 atoms): 866 to 1,351 s each on 16 vCPUs (AMD EPYC, AMD EPYC 9755).", "r²SCAN relaxation and single point of the alloy, slipped on one plane, in the DFT code, 18 runs (72 atoms): 499 to 2,043 s each on 16 vCPUs (AMD EPYC, Intel Xeon).", "PBEsol search for the perfect crystal's volume, in the DFT code (1 atoms): 5 s on 8 vCPUs (AMD EPYC).", "PBEsol single points on r²SCAN's structures, in the DFT code, 7 runs (72 atoms): 206 to 922 s each on 16 vCPUs (AMD EPYC, Intel Xeon).", "RPBE search for the perfect crystal's volume, in the DFT code (1 atoms): 6 s on 8 vCPUs (AMD EPYC).", "RPBE single points on r²SCAN's structures, in the DFT code, 7 runs (72 atoms): 280 to 606 s each on 16 vCPUs (AMD EPYC, AMD EPYC 9755, Intel Xeon)."]}